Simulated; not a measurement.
{"formula": "ZnAl2S4", "space_group": "Pm", "property": "spin–orbit splittings at the band edges", "method": {"name": "r²SCAN with spin–orbit coupling", "program": "dft", "known_error": "In our tests on 11 semiconductors with no atom heavier than tellurium, r²SCAN's split-off energies were typically 5% under the measured ones (in Carrier and Wei, arXiv:cond-mat/0403409), while its gaps are usually too narrow, and its spin splittings have had only one test against measurement (Sakano et al., arXiv:1205.3005)."}, "notes": ["The bands, and so the gap, were made self-consistent with spin–orbit coupling, with no atom moved.", "The remaining notes are on the crystal's structure and ground state.", "The gap in r²SCAN is typically 20 to 30% too narrow, by our tests."], "values": {"r²SCAN_gap_without_the_coupling_eV": 2.46, "r²SCAN_gap_with_the_coupling_eV": 2.46, "valence_top_at": "Γ", "conduction_bottom_at": "Γ", "valence_spin_splitting_meV": 0, "valence_spin_splitting_coefficient_α_eV_Å": "under 0.05", "conduction_spin_splitting_meV": 0, "conduction_spin_splitting_coefficient_α_eV_Å": "under 0.05"}, "measured": ["Measured on Al2ZnS4 (Fd-3m): band gap 3.5 eV (single crystal, 300 K, optical absorption edge).", "Measured on ZnAl2S4 (layered hexagonal): band gap 4.36 eV."], "structure": {"cell": {"a": 6.11, "b": 3.658, "c": 6.55, "beta": 90.26}, "sites": [["Zn", "1a", 0, 0, 0], ["Al", "1b", 0.011, 0.5, 0.4834], ["Al", "1b", 0.4666, 0.5, 0.8045], ["S", "1a", 0.3791, 0, 0.9956], ["S", "1a", 0.8598, 0, 0.3278], ["S", "1b", 0.3672, 0.5, 0.487], ["S", "1b", 0.8548, 0.5, 0.8112]], "relaxed_in": "r²SCAN", "starting_structure": "a calculated one from the Materials Project"}, "ground_state": {"method": "r²SCAN", "program": "dft", "energy_above_hull_meV_per_atom": 65, "magnetic_order": "none"}, "notes_on_the_results": {"notes": ["Without the coupling, neither edge is a threefold level that lies clear of the other bands, so no split-off energy is given.", "Spins at the valence edge: the band's two branches lie within 1 meV of each other. Near Γ they have no splitting that is linear in k, or one with a coefficient under 0.05 eV Å. The fit gives about 0.017, which is too small to be resolved here.", "Spins at the conduction edge: the band's two branches lie within 1 meV of each other. Near Γ they have no splitting that is linear in k, or one with a coefficient under 0.05 eV Å. The fit gives about 0.015, which is too small to be resolved here.", "The remaining notes are on the crystal's structure and ground state.", "The crystal lies 65 meV per atom above another structure of this formula, a measured one (COD 2310489) in space group Fd-3m."]}, "run_times": {"this_property": ["r²SCAN+SOC single point with band energies (7 atoms, 60 k-points, with a search for the band edges over many further k-points): 52 s on 16 vCPUs (Intel Xeon)."]}}